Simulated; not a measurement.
{"formula": "K3Nb(O2)4", "space_group": "I-42m", "property": "electric field gradients and quadrupole couplings", "method": {"name": "r²SCAN", "program": "dft", "known_error": "In our tests on 74 crystals, 83 quadrupole couplings of various elements lay typically 10% from the measured ones, and within 25% four times in five, though small ones can be far off."}, "notes": ["The gradients are for atoms at rest. Vzz is the tensor's principal value of largest size. A coupling is the size of eQVzz/h, for the isotope's tabulated quadrupole moment Q (Stone, IAEA, INDC(NDS)-0833, 2021). A site's number counts its element's sites in the structure's order.", "The remaining notes are on the crystal's structure and ground state.", "In a wide-gap oxide of Ti, V, Nb, Ta, Mo or W, the gap in r²SCAN is typically 0 to 15% below the measured edge of absorption, by our tests."], "structure": {"cell": {"a": 6.814, "c": 7.749}, "sites": [["K", "2a", 0, 0, 0], ["K", "4d", 0, 0.5, 0.25], ["Nb", "2b", 0, 0, 0.5], ["O", "8i", 0.1402, 0.1402, 0.309], ["O", "8i", 0.2127, 0.2127, 0.478]], "relaxed_in": "r²SCAN", "starting_structure": "a calculated one from the Materials Project"}, "values": {"sites": {"K1": {"Vzz_1e21_V_per_m2": 1.46, "asymmetry": 0.0, "isotope": "39K", "quadrupole_coupling_size_MHz": 2.12, "highest_NQR_line_MHz": 1.06}, "K2": {"Vzz_1e21_V_per_m2": 3.45, "asymmetry": 0.0, "isotope": "39K", "quadrupole_coupling_size_MHz": 5.03, "highest_NQR_line_MHz": 2.52}, "Nb": {"Vzz_1e21_V_per_m2": -13.4, "asymmetry": 0.0, "Vzz_axis": "along c", "isotope": "93Nb", "quadrupole_coupling_size_MHz": 104, "highest_NQR_line_MHz": 17.3}, "O1": {"Vzz_1e21_V_per_m2": 27.4, "asymmetry": 0.4, "isotope": "17O", "quadrupole_coupling_size_MHz": 17.0, "highest_NQR_line_MHz": 4.94}, "O2": {"Vzz_1e21_V_per_m2": 29.3, "asymmetry": 0.28, "isotope": "17O", "quadrupole_coupling_size_MHz": 18.1, "highest_NQR_line_MHz": 5.35}}}, "ground_state": {"method": "r²SCAN", "program": "dft", "energy_above_hull_meV_per_atom": 95, "magnetic_order": "none"}, "notes_on_the_results": {"notes": ["By Löwdin's projections, Nb's d orbitals hold 3.04 electrons, and dxy + dx²−y² − (dxz + dyz)/2 − dz² is −0.25, with z along the axis of Vzz. These counts move charge from anions to cations, so they compare only between sites with like neighbours, and to about 0.03 electron. A positive imbalance makes Vzz more positive, but uneven p orbitals, which aren't counted, often outweigh it."]}, "run_times": {"this_property": ["r²SCAN single point with electric field gradients (12 atoms, 6×6×6 k-mesh): 8 s on 4 vCPUs (AMD EPYC).", "r²SCAN single point (12 atoms, 6×6×6 k-mesh): 10 s on 4 vCPUs (AMD EPYC).", "Together these used 72 vCPU-seconds."]}}